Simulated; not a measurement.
{"formula": "Cu5Au6Si", "space_group": "Immm", "property": "Mössbauer parameters", "of": {"nucleus": "197Au"}, "method": {"name": "r²SCAN", "program": "dft", "known_error": "Those of linear gold(I) were 11 to 38% too small, and those of square-planar gold(III) up to 1.9 mm/s off, most of all where the measured one is near zero."}, "notes": ["Spin–orbit coupling is left out, which can move the gradients at and beside Au. In our tests it moved some heavy elements' by next to nothing, and Bi's in Bi₂Se₃ by over half."], "caution": "Some of these results are doubtful; see the notes after them.", "values": {"sites": {"Au1": {"isomer_shift_mm_per_s": null, "quadrupole_splitting_mm_per_s": 0.52, "Vzz_1e21_V_per_m2": 4.72, "asymmetry": 0.48, "Vzz_axis": "along b"}, "Au2": {"isomer_shift_mm_per_s": null, "quadrupole_splitting_mm_per_s": 0.26, "Vzz_1e21_V_per_m2": 2.4, "asymmetry": 0.46, "Vzz_axis": "at 29° to its shortest bond (to Cu)"}}}, "structure": {"cell": {"a": 4.282, "b": 6.427, "c": 12.815}, "sites": [["Cu", "2a", 0, 0, 0], ["Cu", "4i", 0, 0, 0.3218], ["Cu", "4j", 0.5, 0, 0.1662], ["Au", "4h", 0, 0.2413, 0.5], ["Au", "8l", 0, 0.2559, 0.163], ["Si", "2d", 0.5, 0, 0.5]], "relaxed_in": "r²SCAN", "starting_structure": "a calculated one from the Alexandria database"}, "ground_state": {"method": "r²SCAN", "program": "dft", "energy_above_hull_meV_per_atom": 48, "magnetic_order": "none"}, "notes_on_the_results": {"notes": ["The parameters are for atoms at rest. Velocities are for the γ ray of 77.3 keV. The splitting has the sign of eQVzz, for the ground level's tabulated quadrupole moment Q of +547 mb (Stone, IAEA, INDC(NDS)-0833, 2021). A site's number counts its element's sites in the structure's order.", "At Au1 the isomer shift comes out as +1.55 mm/s.", "At Au1, a coarser mesh of k-points changes the quadrupole splitting by 0.05 mm/s.", "At Au2 the isomer shift comes out as +1.71 mm/s.", "At Au2, a coarser mesh of k-points changes the quadrupole splitting by 0.04 mm/s.", "By Löwdin's projections in the DFT code, Au1's d orbitals hold 9.70 electrons, and dxy + dx²−y² − (dxz + dyz)/2 − dz² is 0.00, with z along the axis of Vzz; Au2's d orbitals hold 9.73 electrons, and dxy + dx²−y² − (dxz + dyz)/2 − dz² is +0.03, with z along the axis of Vzz. These counts move charge from anions to cations, so they compare only between sites with like neighbours, and to about 0.03 electron. A positive imbalance makes Vzz more positive, but uneven p orbitals, which aren't counted, often outweigh it.", "The isomer shift is against a source in Pt, from the density at the nucleus by a straight line that is fitted to the measured shifts of 12 sites. It misses those by nearly a fifth of their range, so the shift isn't given as a value."]}, "run_times": {"this_property": ["r²SCAN single point with electric field gradients (12 atoms, 1,080 k-points): 70 s on 4 vCPUs (Intel Xeon).", "r²SCAN single point with electric field gradients on a coarser k-mesh as a check (12 atoms, 480 k-points): 22 s on 4 vCPUs (Intel Xeon).", "r²SCAN single point (12 atoms, 480 k-points): 47 s on 4 vCPUs (AMD EPYC).", "Together these used 9.3 vCPU-minutes."]}}